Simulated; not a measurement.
{"formula": "Ba3Sr4O7", "space_group": "Immm", "property": "doping limits", "method": {"name": "r²SCAN supercells of the charged native defects, at one k-point, corrected for their size, and set against HSE06's band edges", "program": "VASP 6.6.1, with our DFT code for the band edges and the permittivity, and pydefect 0.10.1 for the correction", "known_error": "Where two crystals' limits differed by 0.75 eV or more, the one with the lower value had reached the higher measured carrier density in 26 of 26 p-type pairs, mostly against three oxides, and 36 of 47 n-type ones, and in wide gaps the limits can be too hopeful by 0.7 eV or more."}, "notes": ["The limits are from vacancies of Ba, Sr and O; interstitial Ba, Sr and O; the antisites O on Ba, O on Sr, Ba on O and Sr on O. Of the sites of O, only three were calculated. Net charges are in brackets, with any spin. With its electrons paired, each is taken at its usual charges, or, if it has none, at growing charges of both signs, up to one that is too great for it, and beyond 4 only as far as its ions' full charges lead. Unpaired electrons are tried where one of those states has a level for them. A listed state needn't be the defect's stable one anywhere in the gap, and at a high charge may include carriers that the host traps beside it. The supercell has 84 atoms, and its images lie 11.3 Å apart. There, at one mean-value k-point, away from Γ, VASP relaxed 103 defect structures with PBEsol, and then, with r²SCAN, each defect's best at each charge that it held. A relaxation stops, often at its first step in the second functional, once it is predicted to gain under 4 meV more in the first or 8 meV in the second, and that gain is counted. One that runs out of steps may have up to 50 meV left. The size correction (after Kumagai and Oba) uses a static permittivity of 28 to 43 by axis.", "A limit is the Fermi level at which the first of these native defects costs nothing, and says nothing of whether a dopant dissolves or is shallow.", "The remaining notes are on the crystal's structure and ground state.", "The gap in r²SCAN is typically 20 to 30% too narrow, by our tests."], "caution": "Some of these results are doubtful; see the notes after them.", "structure": {"cell": {"a": 3.763, "b": 5.336, "c": 26.466}, "sites": [["Ba", "2a", 0, 0, 0], ["Ba", "4i", 0, 0, 0.1451], ["Sr", "4i", 0, 0, 0.2852], ["Sr", "4i", 0, 0, 0.4282], ["O", "2d", 0.5, 0, 0.5], ["O", "4j", 0.5, 0, 0.0735], ["O", "4j", 0.5, 0, 0.2221], ["O", "4j", 0.5, 0, 0.3597]], "relaxed_in": "r²SCAN", "starting_structure": "a calculated one from the Materials Project"}, "values": {"host_band_gap_eV": 3.86, "p_type_limit_above_valence_band_eV": 0.25, "n_type_limit_below_conduction_band_eV": -0.01, "growth_for_these_limits": "the best for each doping", "are_only_lower_bounds": true}, "ground_state": {"method": "r²SCAN", "program": "our DFT code", "energy_above_hull_meV_per_atom": 36, "magnetic_order": "none"}, "notes_on_the_results": {"notes": ["Aligned by the mean electrostatic potential, HSE06's valence-band top lies 0.75 eV below r²SCAN's, and its conduction-band bottom 0.33 eV above r²SCAN's, whose gap is 2.78 eV with the supercell's settings. The chemical potentials are bounded by the crystal's competing phases, calculated in our DFT code with r²SCAN at 0 K, and by O₂ at 1000 K and 1 bar, with free energies from CODATA and the NIST-JANAF tables. Any lower form of its own formula is ignored. These energies put the crystal 36 meV per atom above its competing phases of other formulas, so it is taken as level with them, which narrows the chemical potentials' range or fixes them.", "p-type limit: 0.25 eV, counted from the valence-band top into the gap. With the Fermi level there, the O vacancy (2+) costs nothing. This is with chemical potentials, counted from the elements at 0 K, of −4.42 eV for Ba, −4.85 eV for Sr and −1.10 eV for O, in equilibrium with O₂ gas at 1000 K and 1 bar, solid BaO from the Materials Project and solid SrO from the Materials Project.", "In that growth, with the Fermi level at the valence-band top, the formation energies, in the order in which the donors would pin it, are −0.49 eV for the O vacancy (2+), 2.67 eV for Sr on O (4+), 2.78 eV for Ba on O (4+), 2.69 eV for interstitial Sr (2+), 4.90 eV for Sr on O (3+, spin 1/2), 1.82 eV for the O vacancy (+, spin 1/2), 5.50 eV for Ba on O (3+, spin 1/2), 3.77 eV for interstitial Ba (2+), 8.19 eV for Sr on O (2+), 9.44 eV for Ba on O (2+, spin 1) and 12.48 eV for Ba on O (+, spin 1/2). Around the O vacancy (2+), its 4 nearest Ba (at first 2.67 to 2.71 Å away) move about 0.15 Å outwards, and its 2 nearest Sr (at first 2.67 Å away) move about 0.25 Å outwards.", "n-type limit: −0.01 eV, counted from the conduction-band bottom into the gap, and so inside the band. Only with the Fermi level there would the Sr vacancy (2−) cost nothing. In a gap this wide, the error in that edge leaves it open whether n-type doping is hindered. This is with chemical potentials, counted from the elements at 0 K, of −0.06 eV for Ba, −0.49 eV for Sr and −5.46 eV for O, in equilibrium with solid BaO from the Materials Project, solid SrO from the Materials Project and solid Ba₂O from our own calculations. The limit depends on how stable solid Ba₂O really is, for which only a predicted structure was used.", "In that growth, with the Fermi level at the conduction-band bottom, the formation energies, in the order in which the acceptors would pin it, are 0.03 eV for the Sr vacancy (2−), 0.78 eV for the Ba vacancy (2−), 3.06 eV for O on Sr (4−), 3.39 eV for O on Ba (4−), 2.02 eV for interstitial O (2−), 3.94 eV for O on Sr (3−, spin 1/2), 5.17 eV for O on Ba (3−, spin 1/2), 9.49 eV for Sr on O (4−), 5.10 eV for O on Sr (2−), 8.19 eV for Sr on O (3−, spin 1/2), 5.79 eV for Ba on O (2−), 6.06 eV for O on Ba (2−), 7.00 eV for Sr on O (2−), 3.77 eV for interstitial O (−, spin 1/2), 6.26 eV for Ba on O (−, spin 1/2) and 7.41 eV for Sr on O (−, spin 1/2). Where a defect costs more at a greater charge, by these energies it never takes that charge with the Fermi level in the gap. For a lower form of O on Ba (4−) there is only a rough estimate from PBEsol, by which it would pin the Fermi level later. Around the Sr vacancy (2−), its 6 nearest O (at first 2.61 to 2.67 Å away) move about 0.35 Å outwards.", "HSE06 often falls short in a gap this wide. DD-RSH-CAM, a hybrid whose exact exchange follows the crystal's screening in r²SCAN, puts the band edges 5.3 eV apart, by our DFT code and without spin–orbit coupling. In oxides that is often 0.5 eV or more too wide. With its edges in place of HSE06's, the same defects would give a p-type limit of 1.25 eV and an n-type limit of 0.44 eV. In our tests on four oxides and nitrides, published n-type limits lay within about 0.2 eV of DD-RSH-CAM's, and three p-type ones between the two hybrids'.", "O on Ba (2+), O on Sr (2+), O on Sr (+), the Ba vacancy (−) and O on Ba (−) are left out, since each doesn't hold that charge here, and takes electrons from the valence band or from distant atoms. Ba on O (4−) and Ba on O (3−) are left out, since each doesn't hold that charge here, and gives electrons to the conduction band or to distant atoms. O on Ba (+) is left out, since it gave no energy, so a limit may in truth lie deeper in the gap. Whether a defect holds a charge was tested only in PBEsol or r²SCAN, so a state that is left out might be held with the Fermi level between r²SCAN's band edge and HSE06's. Both limits lie beyond r²SCAN's own band edges, so such a state could pin the Fermi level sooner. One of the runs for each of O on Ba (2−), O on Sr (2−) and O on Sr (4−) gave no usable energy, so a cheaper form may have been missed. A hole or an electron in a wide orbital that is made of a band's own states is taken to move with that band's edge from r²SCAN to HSE06. The formation energies above include that change, which is 1.33 eV for Sr on O (4−) and 0.66 eV for Sr on O (3−, spin 1/2).", "A self-trapped hole in the perfect crystal, which isn't counted here, costs nothing with the Fermi level 0.36 eV above the valence-band top, so by this method it pins the Fermi level there first."]}, "run_times": {"this_property": ["Our DFT code, r²SCAN single point (14 atoms, 48 k-points): 7 s on 4 vCPUs (Intel Xeon 6975P-C).", "Our DFT code, HSE06 single point with band energies (14 atoms, 49 k-points, bands at 3 k-points): 86 s on 16 vCPUs (AMD EPYC).", "Our DFT code, r²SCAN single point with band energies (14 atoms, 120 k-points, bands at 4 k-points): 12 s on 4 vCPUs (Intel Xeon 6975P-C).", "Our DFT code, r²SCAN DFPT Γ-point phonons, permittivity and Born charges with their ground state (14 atoms, 49 k-points, further k-points of its own for the field's response): 91 s on 4 vCPUs (Intel Xeon 6975P-C).", "pydefect, finite-size charge corrections, 128 runs: 2 to 5 s each on 4 vCPUs (AMD EPYC), summing to 6.0 min.", "Our DFT code, r²SCAN DFPT permittivity and Born charges with their ground state (14 atoms, 49 k-points, further k-points of its own for the field's response): 28 s on 4 vCPUs (AMD EPYC 9R45).", "Our DFT code, RPA@r²SCAN dielectric matrix at one q-point with its ground state (14 atoms, 9 k-points, 1,109 empty bands, 150 eV screening cutoff): 22 s on 16 vCPUs (AMD EPYC).", "Our DFT code, DD-RSH-CAM single point (14 atoms, 49 k-points): 76 s on 16 vCPUs (AMD EPYC).", "Our DFT code, DD-RSH-CAM's screened stand-in single point with band energies (14 atoms, 49 k-points, bands at 3 k-points): 3.2 min on 16 vCPUs (Intel Xeon).", "Its runs, timed or not, include those on the perfect crystal, and any on an element, but not those behind its hull of competing phases."]}}